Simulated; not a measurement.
{"step": "Si• + HF → Si–F + H", "site": "a dangling bond on Si, backed by two Si and one Ge (a model of the Pb1 centre)", "place": "1.0 Å into the Si₀.₇₅Ge₀.₂₅ from interface 1, strained Si₀.₇₅Ge₀.₂₅(001) under SiO₂", "stack": "SiO₂ on strained Si₀.₇₅Ge₀.₂₅(001)", "series": ["a molecule that passivates one dangling bond and frees an H atom (at H109, a dangling bond on Si, backed by two Si and one Ge (a model of the Pb1 centre)) in a stack of SiO₂ on strained Si₀.₇₅Ge₀.₂₅(001), by the molecule", "the step X• + HF → X–F + H (X is the site's own atom), at the dangling bonds in a stack of SiO₂ on strained Si₀.₇₅Ge₀.₂₅(001)", "X• + HF → X–F + H (X is the site's own atom), at the dangling bond that H109 leaves in a stack of SiO₂ on Si(001) (model 3), and in stacks of the same bonding, by the channel's share of Ge"], "model": "The clean cell has 208 atoms and is 10.9 × 10.9 Å in the plane. It repeats 18 Å of Si₀.₇₅Ge₀.₂₅ and 12 Å of amorphous SiO₂, with no vacuum. In the plane the Si₀.₇₅Ge₀.₂₅ has r²SCAN's lattice constant of Si (a = 5.444 Å). The alloy is ordered, but its atoms that bond to the film's anions are all Si, and so are those that bear H. Its band edges are those of a 16-atom cell of another order, which in r²SCAN lay within 0.06 eV (about 10% of the gap) of the mean of six random 64-atom ones. The film is one small, fully bonded network of about 2.2 g/cm³, which stands in for the glass. The channel's atoms with one, two and three bonds to O number 2, 5 and 2 at interface 1, and 2, 5 and 0 at interface 2. The cell has the bonds of a model of SiO₂ on Si(001). That is one of 48 networks that were annealed by switching bonds under a model of springs, with six H atoms on chosen sorts of site. The learned potential PET-MAD relaxed the lowest, and r²SCAN chose among eight for a low energy, a clean gap, a small field in the channel and a usual density. The cell was aged until 47 anneals and pushes with PET-MAD proposed nothing that r²SCAN put 0.01 eV lower. r²SCAN then relaxed its atoms and its period. A real interface has many local structures, and this is only one. The disorder of so small a cell leaves a built-in field of about 0.5 V/nm in the film, in HSE06, which shifts its levels with depth. The alloy's order has two planes of pure Si and two of half Ge in turn, which a trend with depth will follow. The three planes beside interface 2 have no Ge.", "method": "Plane-wave PAW DFT in our DFT code, with waves that fade out about a cutoff of 510 eV and end at 561, the one k-point (¼, ¼, ¼) and 0.01 eV of Gaussian smearing. A model of springs sketched routes for this step, with its possible partners and the sides from which they meet. A learned potential followed those, and proposed 4 routes. The meta-GGA r²SCAN took a single point at each one's top, and relaxed the ends of each, with all atoms free in a fixed lattice. It ran a climbing-image nudged elastic band of five inner images on 2 of them, and the one with about the lowest top is given, with a preference for the named bonds and for low ends. The screened hybrid HSE06 then relaxed that route's ends and band again. The values in the double range-separated hybrid HISS and the long-range corrected hybrid LC-ωPBE are single points on HSE06's structures. The values in r²SCAN+rVV10 and the GGA RPBE are single points on r²SCAN's structures. The periodic images of each stage's fitted dipole are removed by this study's own model of layered dielectrics. Every functional's start, top and end were solved with a search for lower electronic states. This is one step at one site of one model, and another mechanism can be lower. The energies have no vibrations, tunnelling or temperature.", "known_errors": "Against 10 measured activation energies of H₂'s reaction with dangling bonds and of the H's loss, with zero-point terms, HSE06 was 0.35 eV off on average (16% of their size). That missed our marks, but beat predicting no change between like cases. The others' mean misses were: HISS 0.36 eV (17%), r²SCAN 0.39 eV (18%). At the Si and Ge of a channel, its barriers counted from H₂ in the gas were on average 0.33 eV too low (21%), and its energies to free an H atom 0.48 eV too high (18%). Some of the measured barriers count from H₂ dissolved in the oxide, which could move that first error by 0.1 eV (6%) either way. Those are all in Si, SiGe, SiC or SiO₂, and no other material's, passivant's or step's energy was checked. In 162 cases drawn at random, a wider search from another seed found a top over 0.1 eV lower in r²SCAN for 11, by up to 1.05 eV (65% of its barrier). In 124 cases, VASP's r²SCAN barrier on the same structures differed by 0.01 eV on average (0.9%). A site alone was relaxed once from the clean stack's structure, with no search for lower forms. ", "notes": ["In HSE06 and r²SCAN the program warned that an end may lie above its minimum, which would make the barrier from it too low.", "In HSE06 the path passes a well of at least 0.23 eV, so it is more than one step, and only one of its tops was climbed.", "In HSE06 the path dips at least 0.08 eV under its start on that side of the top, so the barrier from that dip is higher.", "In r²SCAN the path passes a well of at least 0.24 eV, so it is more than one step, and only one of its tops was climbed.", "In r²SCAN the path dips at least 0.05 eV under its start on that side of the top, so the barrier from that dip is higher."], "conventions": "The reaction energy is the end's less the start's. Each is this route's own local minimum, with the reactants or the products side by side, and their lowest form can lie well under it. Atoms keep their numbers in the clean stack, but for added ones and the site's own H, which follow those, and z runs across the layers. Each near atom is given in one periodic image, so a bond may cross the cell's edge. An IAO charge is an atom's charge in our DFT code's intrinsic atomic orbitals.", "bonds_in_HSE06": {"broken": ["F209–H210"], "formed": ["Si102–F209"]}, "barrier_eV": {"HSE06": 1.93, "HISS": 2.1, "LC-ωPBE": 2.22, "r²SCAN": 1.78, "r²SCAN+rVV10": 1.76, "RPBE": 1.71}, "reverse_barrier_eV": {"HSE06": 1.25, "HISS": 1.48, "LC-ωPBE": 1.65, "r²SCAN": 1.13, "r²SCAN+rVV10": 1.12, "RPBE": 1.03}, "reaction_energy_eV": {"HSE06": 0.67, "HISS": 0.62, "LC-ωPBE": 0.57, "r²SCAN": 0.65, "r²SCAN+rVV10": 0.64, "RPBE": 0.68}, "eV over the neutral dangling bond alone and HF in the gas": {"start": {"HSE06": -0.06, "HISS": -0.12, "LC-ωPBE": -0.08, "r²SCAN": -0.24, "r²SCAN+rVV10": -0.39, "RPBE": 0.3}, "top": {"HSE06": 1.87, "HISS": 1.98, "LC-ωPBE": 2.14, "r²SCAN": 1.54, "r²SCAN+rVV10": 1.37, "RPBE": 2.01}, "end": {"HSE06": 0.62, "HISS": 0.5, "LC-ωPBE": 0.49, "r²SCAN": 0.41, "r²SCAN+rVV10": 0.26, "RPBE": 0.98}}, "eV over the neutral passivated site alone and a free H atom": {"start": {"HSE06": -0.65, "HISS": -0.61, "LC-ωPBE": -0.55, "r²SCAN": -0.73, "r²SCAN+rVV10": -0.8, "RPBE": -0.58}, "top": {"HSE06": 1.28, "HISS": 1.5, "LC-ωPBE": 1.67, "r²SCAN": 1.05, "r²SCAN+rVV10": 0.96, "RPBE": 1.14}, "end": {"HSE06": 0.03, "HISS": 0.02, "LC-ωPBE": 0.03, "r²SCAN": -0.08, "r²SCAN+rVV10": -0.16, "RPBE": 0.11}}, "reaction_energy_between_the_separated_parts_eV": {"HSE06": 0.59, "HISS": 0.49, "LC-ωPBE": 0.46, "r²SCAN": 0.49, "r²SCAN+rVV10": 0.41, "RPBE": 0.88}, "agreement_of_the_functionals": {"spread_of_the_barrier": "0.51 eV, or 26% of HSE06's barrier", "all_give_the_reaction_energy_one_sign": true}, "paths": {"HSE06": {"distance_along_it_angstrom": [0.0, 2.16, 4.15, 6.38, 8.19, 9.97, 11.67], "uncorrected_energy_eV": [0.0, 0.15, -0.08, 0.15, 1.92, 0.7, 0.67], "lengths_angstrom": {"Si102–F209": [3.05, 3.45, 4.86, 3.26, 1.83, 1.61, 1.61], "F209–H210": [0.94, 0.94, 0.93, 0.94, 1.23, 3.18, 4.84]}}, "r²SCAN": {"distance_along_it_angstrom": [0.0, 1.88, 4.05, 6.36, 7.98, 10.06, 11.8], "uncorrected_energy_eV": [0.0, 0.19, -0.05, 0.19, 1.77, 0.66, 0.64], "lengths_angstrom": {"Si102–F209": [3.02, 3.21, 4.76, 3.16, 1.86, 1.61, 1.62], "F209–H210": [0.95, 0.94, 0.94, 0.94, 1.23, 3.5, 5.17]}}}, "hydrogen's_vibrations_in_r²SCAN": {"moving_atoms_with_all_others_held": ["H210"], "harmonic_modes_per_cm": {"start": [580, 805, 3425], "top": ["1320i", 256, 507], "end": [78, 125, 229]}, "zero_point_energy_to_add_eV": {"barrier": {"H": -0.251, "D": -0.177}, "reverse_barrier": {"H": 0.021, "D": 0.015}, "reaction_energy": {"H": -0.271, "D": -0.192}}}, "rates": {"about": "Estimates as (kT/h) exp(−barrier/kT), with any zero-point term above, and with no entropy or tunnelling. They are for atoms that already lie as at that end, so the supply of a reactant isn't in them. A barrier under 0.15 eV has none, nor has a path with no top between its ends, or an end that is held or that lies over a dip. The isotope ratio is from the harmonic partition functions of the modes above. An error of 0.1 eV is a factor of 18 at 125 °C, and of 6 at 400 °C.", "forward at 125 °C": {"log10_per_second": {"HSE06": -8.3, "HISS": -10.5, "LC-ωPBE": -12.0, "r²SCAN": -6.4, "r²SCAN+rVV10": -6.2, "RPBE": -5.5}, "spread_in_decades": 6.5, "rate_over_that_with_D_for_every_moving_H": 7.2}, "forward at 400 °C": {"log10_per_second": {"HSE06": 0.6, "HISS": -0.7, "LC-ωPBE": -1.6, "r²SCAN": 1.7, "r²SCAN+rVV10": 1.8, "RPBE": 2.2}, "spread_in_decades": 3.8, "rate_over_that_with_D_for_every_moving_H": 3.1}, "reverse at 125 °C": {"log10_per_second": {"HSE06": -3.2, "HISS": -6.1, "LC-ωPBE": -8.2, "r²SCAN": -1.7, "r²SCAN+rVV10": -1.5, "RPBE": -0.4}, "spread_in_decades": 7.8, "rate_over_that_with_D_for_every_moving_H": 1.3}, "reverse at 400 °C": {"log10_per_second": {"HSE06": 3.6, "HISS": 1.9, "LC-ωPBE": 0.6, "r²SCAN": 4.5, "r²SCAN+rVV10": 4.6, "RPBE": 5.3}, "spread_in_decades": 4.7, "rate_over_that_with_D_for_every_moving_H": 1.4}}, "electrons_in_HSE06": {"gap of Si₀.₇₅Ge₀.₂₅, eV": 0.91, "start": {"iao_charges": {"F209": -0.51, "H210": 0.46, "Si102": -0.06}, "hirshfeld_spins": {"Si102": 0.57}, "localised orbitals over the valence edge of Si₀.₇₅Ge₀.₂₅": [{"eV": -0.27, "spin": "up", "filling": 1.0, "largest_shares": {"Si102": 0.23, "Ge91": 0.04, "Si81": 0.04, "Si94": 0.04}}, {"eV": 1.31, "spin": "down", "filling": 0.0, "largest_shares": {"Si102": 0.28, "Si94": 0.04}}]}, "top": {"iao_charges": {"F209": -0.45, "H210": 0.17, "Si102": 0.27}, "hirshfeld_spins": {"H210": 0.36, "Si102": 0.2, "F209": 0.1}, "localised orbitals over the valence edge of Si₀.₇₅Ge₀.₂₅": [{"eV": 0.45, "spin": "up", "filling": 1.0, "largest_shares": {"H210": 0.41, "Si102": 0.17, "F209": 0.1}}]}, "end": {"iao_charges": {"F209": -0.54, "H210": 0.01, "Si102": 0.55}, "hirshfeld_spins": {"H210": 0.86}, "localised orbitals over the valence edge of Si₀.₇₅Ge₀.₂₅": [{"eV": -3.34, "spin": "up", "filling": 1.0, "largest_shares": {"H210": 0.6}}]}}, "ends_in_HSE06": {"start": [{"atom": "F209", "bonds_angstrom": {"H210": 0.94}}, {"atom": "H210", "bonds_angstrom": {"F209": 0.94}}, {"atom": "Si102", "bonds_angstrom": {"Si94": 2.314, "Si97": 2.338, "Ge91": 2.354}, "bond_angles_degrees": [107.7, 109.9, 112.9]}], "end": [{"atom": "F209", "bonds_angstrom": {"Si102": 1.611}}, {"atom": "H210", "bonds_angstrom": {}}, {"atom": "Si102", "bonds_angstrom": {"F209": 1.611, "Si97": 2.338, "Si94": 2.34, "Ge91": 2.366}, "bond_angles_degrees": [94.2, 110.1, 111.6, 111.8, 112.1, 116.3]}]}, "near_atoms_in_HSE06_angstrom": {"start": {"H210": [1.98, 0.73, 0.17], "F209": [1.74, 0.48, -0.7], "O177": [1.52, -1.64, 1.25], "O191": [-0.44, 2.31, -0.83], "O152": [-2.43, 0.31, -0.84], "Si125": [-2.0, 1.87, -0.61], "Si102": [-0.02, -0.44, -3.03], "Si138": [0.89, -2.9, 0.49], "O166": [2.48, 0.75, 1.77], "O197": [1.18, -2.73, -1.08], "Si124": [2.7, -0.89, 2.01], "Si131": [0.59, 3.57, -0.84], "Si97": [1.62, -2.01, -2.45], "O190": [1.96, 3.19, -1.59], "O204": [1.0, 3.97, 0.67], "O193": [-3.0, 0.43, 2.91], "O108": [3.13, -1.43, -2.53], "O114": [2.54, -1.33, 3.54], "Ge91": [1.05, 1.32, -4.16], "O157": [4.14, -1.22, 1.36], "Si126": [3.23, 1.91, 2.65], "Si99": [2.68, 2.48, -2.87], "O208": [3.92, 1.55, -2.34], "Si94": [-1.67, -1.45, -4.29], "O147": [2.23, 2.54, 3.73], "H115": [3.0, -0.87, 4.25], "O107": [1.85, -3.2, -3.53], "O194": [-1.28, 1.7, 5.8]}, "top, those over 0.1 Å from the start": {"H210": [0.0, 0.0, 0.0], "F209": [-0.04, -0.25, -1.2], "O177": [1.6, -1.55, 1.01], "O152": [-2.53, 0.4, -0.86], "Si102": [0.11, -0.56, -3.0], "O197": [1.23, -2.9, -1.16], "Si124": [2.69, -0.78, 1.9], "Si97": [1.72, -2.17, -2.52], "O190": [1.95, 3.1, -1.53], "O108": [3.21, -1.52, -2.53], "O114": [2.45, -1.31, 3.4], "H115": [2.87, -0.88, 4.14], "O107": [1.99, -3.33, -3.61]}, "end, those over 0.1 Å from the start": {"H210": [-0.13, 0.17, 3.36], "F209": [-0.18, -0.24, -1.46], "O177": [1.55, -1.5, 0.97], "O152": [-2.54, 0.39, -0.84], "Si102": [0.13, -0.57, -3.01], "O166": [2.48, 0.86, 1.71], "O197": [1.22, -2.88, -1.17], "Si124": [2.66, -0.76, 1.86], "Si97": [1.75, -2.19, -2.53], "O190": [1.96, 3.1, -1.54], "O108": [3.24, -1.55, -2.54], "O114": [2.43, -1.3, 3.36], "O157": [4.13, -1.14, 1.29], "H115": [2.86, -0.87, 4.1], "O107": [2.01, -3.35, -3.62]}}, "other_routes_in_r²SCAN": ["Its top lies 0.25 eV under the given one's, and in it Si94–Si102 also breaks."], "run_times": ["r²SCAN relaxation in our DFT code (208 atoms): 37 s on 16 vCPUs (AMD EPYC).", "r²SCAN single point with a search for lower states in our DFT code, 6 runs (207 to 209 atoms): 97 to 385 s each on 16 vCPUs (AMD EPYC, AMD EPYC 9755, Intel Xeon).", "sketches of the reaction's routes from a model of springs: 2 s on 2 vCPUs (AMD EPYC).", "searches for saddles and their ends with a learned potential, and not DFT (209 atoms): 127 s on one shared H100.", "r²SCAN single point in our DFT code, 4 runs (209 atoms): 50 to 493 s each on 16 vCPUs (AMD EPYC, Intel Xeon).", "r²SCAN relaxation of a reaction's end in our DFT code, 10 runs (207 to 209 atoms): 96 to 256 s each on 16 vCPUs (AMD EPYC, Intel Xeon, Intel Xeon 6975P-C).", "r²SCAN elastic band in our DFT code, 2 runs (209 atoms): 2,250 to 2,894 s each on 16 vCPUs (Intel Xeon).", "HSE06 relaxation in our DFT code (208 atoms): 221 s on 16 vCPUs (AMD EPYC).", "HSE06 single point with a search for lower states in our DFT code, 2 runs (207 to 208 atoms): 30 to 34 s each on one H100.", "HSE06 relaxation of a reaction's end in our DFT code, 3 runs (208 to 209 atoms): 414 to 535 s each on 16 vCPUs (AMD EPYC, Intel Xeon, Intel Xeon 6975P-C).", "HSE06 elastic band in our DFT code (209 atoms): 8,698 s on 32 vCPUs (AMD EPYC 9755).", "HSE06 single point with a search for lower states in our DFT code, 4 runs (208 to 209 atoms): 455 to 764 s each on 32 vCPUs (AMD EPYC, Intel Xeon).", "HSE06 relaxation of a reaction's end in our DFT code (207 atoms): 23 s on one H200.", "HISS single point with a search for lower states in our DFT code, 4 runs (208 to 209 atoms): 484 to 1,124 s each on 32 vCPUs (AMD EPYC, AMD EPYC 9755, Intel Xeon).", "HISS single point with a search for lower states in our DFT code, 2 runs (207 to 208 atoms): 44 to 58 s each on one H200.", "RPBE single point with a search for lower states in our DFT code, 6 runs (207 to 209 atoms): 51 to 314 s each on 16 vCPUs (AMD EPYC, AMD EPYC 9755, Intel Xeon, Intel Xeon 6975P-C).", "r²SCAN+rVV10 single point with a search for lower states in our DFT code, 6 runs (207 to 209 atoms): 75 to 462 s each on 16 vCPUs (AMD EPYC, AMD EPYC 9R45, Intel Xeon, Intel Xeon 6975P-C).", "LC-ωPBE single point with a search for lower states in our DFT code, 4 runs (208 to 209 atoms): 1,436 to 2,882 s each on 32 vCPUs (AMD EPYC, Intel Xeon).", "LC-ωPBE single point with a search for lower states in our DFT code, 2 runs (207 to 208 atoms): 60 to 63 s each on one H200.", "r²SCAN displacements of hydrogen in our DFT code, 3 runs (209 atoms): 247 to 431 s each on 16 vCPUs (AMD EPYC, Intel Xeon 6975P-C)."]}